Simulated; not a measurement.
{"formula": "Zr2N", "space_group": "P-3m1", "property": "magnetic moments under pressure", "method": {"name": "r²SCAN, from cells of slightly less and more volume with the shape and atoms relaxed, at 0 K", "program": "dft", "known_error": "In our tests of r²SCAN on three strongly magnetic metals, the net moment's fall with pressure was within 12% of the measured one in two of them, but three times too small in YFe₂, and in 29 crystals whose d ln m/d ln V was 1 or more, another meta-GGA found no magnetic order in half, and typically differed by a factor of two in the rest."}, "caution": "The crystal's structure or ground state is in some doubt; see the notes after the results.", "structure": {"cell": {"a": 3.28, "c": 5.266}, "sites": [["Zr", "2d", "1/3", "2/3", 0.2412], ["N", "1a", 0, 0, 0]], "relaxed_in": "r²SCAN", "starting_structure": "a calculated one from the Alexandria database"}, "values": {"log_moment_slope_with_log_volume": -2.32, "hydrostatic_bulk_modulus_GPa": 160}, "ground_state": {"method": "r²SCAN", "program": "dft", "energy_above_hull_meV_per_atom": 38, "magnetic_order": "ferromagnetic", "kind_of_order_is_decided_in_this_method": false}, "notes_on_the_results": {"notes": ["With 2% less and more volume (steps of 0.02 in ln V), and the shape and atoms relaxed, in the same magnetic order, the pressure changes by +3.35 and −3.06 GPa, which is a bulk modulus of 160 GPa. Each 1% of volume changes a by 0.34% and c by 0.32%.", "The integral of the spin density's size, which is 0.18 μB per atom, changes by +3.75% when squeezed and by −5.55% when stretched, so d ln m/d ln V is −2.32. The net moment changes by +0.020 and −0.030 μB per formula unit.", "The remaining notes are on the crystal's structure and ground state.", "The crystal lies 38 meV per atom above another structure of this formula, one from the Materials Project in space group P4_2/mnm.", "The magnetic order is undecided, since a rougher run with opposed spins, which are slight within the atomic spheres, ended near or below parallel spins and wasn't followed up. DFT often gives a metal weak moments that the real one lacks, so this one's may not be real."]}, "run_times": {"this_property": ["r²SCAN relaxation in a fixed cell, 5 runs (3 atoms, 5,200 k-points, spin-polarised): from 10 s (2 steps) to 16 s (3 steps) on 16 vCPUs (AMD EPYC), summing to 64 s."]}}